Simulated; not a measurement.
{"formula": "CeTeSe", "space_group": "Immm", "property": "Bader charges", "method": {"name": "r²SCAN+rVV10, with Bader's analysis of the density", "program": "our DFT code", "known_error": "In our tests on over 100 crystals, our DFT code's and VASP's mean charges of an element differed by 0.01 e in the median, and by about 0.3 e at most, in perchlorates, where our DFT code's match a calculation with all the electrons."}, "notes": ["A Bader charge is not an oxidation state: in a salt it's usually smaller, and in an alloy it also counts how the atoms share the space.", "Our own script averages the atoms' charges, and gives any maximum of the density on a bond between two like atoms of a non-metal or metalloid to those atoms.", "Electrons between the atoms, as in an electride, count as an atom's unless the density has a maximum there.", "The values leave out spin–orbit coupling.", "The remaining notes are on the crystal's structure and ground state.", "r²SCAN leaves the 4f electron of trivalent Ce at the Fermi level, which can make an insulator a metal. A partly filled 4f shell has several states in r²SCAN, and a calculation can end in one that is up to 0.1 eV per atom above the lowest.", "r²SCAN+rVV10 can give a metal moments that are too large, or that the real one lacks, and can choose the wrong order."], "caution": "The crystal's structure or ground state is in some doubt; see the notes after the results.", "structure": {"cell": {"a": 4.316, "b": 5.894, "c": 13.888}, "sites": [["Ce", "4i", 0, 0, 0.3488], ["Te", "4g", 0, 0.2495, 0], ["Se", "4j", 0.5, 0, 0.2098]], "relaxed_in": "r²SCAN+rVV10", "starting_structure": "a calculated one, made by putting other elements into a structure from the Materials Project or the Crystallography Open Database and relaxing it with the learned potential PET-OMat"}, "values": {"mean_charges_e": {"Ce": 1.76, "Te": -0.64, "Se": -1.13}, "mean_basin_volumes_Å3": {"Ce": 20.8, "Te": 35.6, "Se": 31.9}}, "ground_state": {"method": "r²SCAN+rVV10", "program": "our DFT code", "energy_above_hull_meV_per_atom": 0, "magnetic_order": "ferromagnetic", "kind_of_order_is_decided_in_this_method": false}, "notes_on_the_results": {"notes": ["The remaining notes are on the crystal's structure and ground state.", "The magnetic order is undecided, since an order that lay near or below parallel spins in rougher runs has no final run on this structure."]}, "run_times": {"this_property": ["Our DFT code, r²SCAN+rVV10 single point with Bader charges (12 atoms, 288 k-points, spin-polarised): 2.9 min on 16 vCPUs (AMD EPYC)."]}}